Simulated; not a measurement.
{"formula": "Cs3Zn2CoF9", "space_group": "R-3m", "property": "electric field gradients and quadrupole couplings", "method": {"name": "r²SCAN+U (U = 2.3 eV on Co)", "program": "dft", "known_error": "In our tests on 74 crystals, none a known magnet or with a U, 83 quadrupole couplings lay typically 10% from the measured ones, but small ones can be far off, and in four salts with nearly degenerate d orbitals Fe's Mössbauer splittings were mostly 1.6 to 3 times too large."}, "notes": ["The gradients are for atoms at rest. Vzz is the tensor's principal value of largest size. A coupling is the size of eQVzz/h, for the isotope's tabulated quadrupole moment Q (Stone, IAEA, INDC(NDS)-0833, 2021). A site's number counts its element's sites in the structure's order.", "The gradients are those of the magnetic state, whose order, uneven filling of the orbitals or slight distortion can give a site a gradient or an asymmetry that the structure's symmetry forbids. Where it makes a site's atoms differ, the largest is given. An NQR line leaves out the hyperfine field of that order, which would split it.", "The remaining notes are on the crystal's structure and ground state.", "In our tests on five chlorides and bromides, the gap in r²SCAN with a U was up to 1.5 eV too narrow. We have tested no fluoride, whose gap may be several eV too narrow.", "r²SCAN+U can choose the wrong magnetic order, or give one to a crystal that really has none."], "caution": "The crystal's structure or ground state is in some doubt; see the notes after the results.", "structure": {"cell": {"a": 6.18, "c": 22.492}, "sites": [["Cs", "3a", 0, 0, 0], ["Cs", "6c", 0, 0, 0.2131], ["Zn", "6c", 0, 0, 0.3775], ["Co", "3b", 0, 0, 0.5], ["F", "9e", 0.5, 0, 0], ["F", "18h", 0.1437, 0.8563, 0.56]], "relaxed_in": "r²SCAN+U (U = 2.3 eV on Co)", "starting_structure": "a calculated one, made by putting other elements into a structure from the Materials Project or the Crystallography Open Database and relaxing it with the learned potential PET-OMat"}, "values": {"sites": {"Cs1": {"Vzz_1e21_V_per_m2": 0.71, "asymmetry": 0.0, "isotope": "133Cs", "quadrupole_coupling_size_MHz": 0.059, "highest_NQR_line_MHz": 0.013}, "Cs2": {"Vzz_1e21_V_per_m2": 3.03, "asymmetry": 0.0, "isotope": "133Cs", "quadrupole_coupling_size_MHz": 0.251, "highest_NQR_line_MHz": 0.054}, "Zn": {"Vzz_1e21_V_per_m2": 0.36, "asymmetry": 0.0, "isotope": "67Zn", "quadrupole_coupling_size_MHz": 1.06, "highest_NQR_line_MHz": 0.317}, "Co": {"Vzz_1e21_V_per_m2": 10.1, "asymmetry": 0.0, "Vzz_axis": "along c", "isotope": "59Co", "quadrupole_coupling_size_MHz": 102, "highest_NQR_line_MHz": 21.9}, "F1": {"Vzz_1e21_V_per_m2": 11.2, "asymmetry": 0.01}, "F2": {"Vzz_1e21_V_per_m2": -5.64, "asymmetry": 0.21}}}, "ground_state": {"method": "r²SCAN+U", "program": "dft", "energy_above_hull_meV_per_atom": 8, "magnetic_order": "ferromagnetic", "kind_of_order_is_decided_in_this_method": false}, "notes_on_the_results": {"notes": ["By Löwdin's projections, Co's d orbitals hold 7.20 electrons, and dxy + dx²−y² − (dxz + dyz)/2 − dz² is +0.48, with z along the axis of Vzz. These counts move charge from anions to cations, so they compare only between sites with like neighbours, and to about 0.03 electron. A positive imbalance makes Vzz more positive, but uneven p orbitals, which aren't counted, often outweigh it.", "The remaining notes are on the crystal's structure and ground state.", "The magnetic order is undecided, since the lowest states are too close to rank with confidence.", "The gap depends on the order: in r²SCAN+U and on the same k-points, another state, with opposed spins and no net moment, has a gap that is 0.05 eV wider.", "The electrons with a U may settle in several states, and this is the lowest that a search found in this cell."]}, "run_times": {"this_property": ["r²SCAN+U single point with electric field gradients (15 atoms, 200 k-points, spin-polarised): 11 s on 16 vCPUs (Intel Xeon).", "r²SCAN+U single point (15 atoms, 200 k-points, spin-polarised): 18 s on 16 vCPUs (Intel Xeon).", "Together these used 7.7 vCPU-minutes."]}}